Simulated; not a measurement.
{"material": "amorphous SiO₂/largely crystalline HfO₂ with an oxide layer of 75% Tl and 25% Ti", "family": "dipole layers between amorphous silica and largely crystalline hafnia", "design": {"dopant": "Tl", "codopant": "Ti", "share": 25}, "added_cations_1e14_per_cm2": {"Ti": 1.81, "Tl": 5.44}, "method": "Learned potentials made this structure. NEP89 quenched the two films, and PET-MAD relaxed them, and then, with every mass set to 25 u, melted the middle of the stack at 5000 K, held it at 3200 K for 4.5 ps, cooled it to 1400 K in 9 ps and then to 100 K, and relaxed it. r²SCAN at 500 eV (PAW, Γ point, dipole correction) then relaxed it for up to 12 steps, towards 0.12 eV/Å. Atoms tagged 0 stayed where the potentials put them, and those tagged 2 moved as one body. The undoped stacks' and crystalline oxides' values were calculated beforehand in the DFT code, with the same PAW files. A threshold shift is the vacuum step of a blank, which is the same stack with a layer of HfO₂, less this stack's.", "check_against_measurements": "This method missed its check: for six elements, differences between mean shifts were 0.32 V off, where 0.25 was allowed and predicting no change gives 0.44. That supports a large change's direction, and not its size. The other quantities are unchecked. Measured with Ti alone, in other stacks: about +0.25 V for 1 nm of its oxide (Maeng et al., Applied Physics Letters 96, 082905, 2010). No measured shift was compared for Tl.", "limits": "There is no silicon channel, gate metal or fixed charge, and the layer was put at the interface by hand. The potentials have no explicit long-range electrostatics. PET-MAD's energies favour large dipoles more than r²SCAN's do, so it probably exaggerates differences between layers. The slab's free faces can set its gap. The melt's height is fixed by an assumed volume for each oxide, which the added thickness mostly repeats.", "note": "This is one small glass. Its step scatters from glass to glass by 0.6 to 1.2 V, depending on the layer, so only the mean of many is a prediction. A state's shares are as the DFT code divides it among the atoms, and another division would give other shares.", "zero_of_the_shifts": "The blank only adds HfO₂ to HfO₂, which should shift nothing, yet its vacuum step lies 0.26 ± 0.05 V from that of the stack with no layer, for an unknown cause. So the zero of these shifts is unsure by about that much, and those from the blank were mostly more negative than the measured ones.", "threshold_shift_of_all_cells_V": {"mean": -0.962, "standard_error": 0.072, "cells": 125, "mean_from_the_stack_with_no_layer": -0.69}, "r2SCAN": {"vacuum_step_hafnia_less_silica_eV": -0.467, "slab_gap_eV": 3.208, "highest_filled_state_shares": {"O": 0.7, "Si": 0.0, "Hf": 0.02, "Tl": 0.26, "Ti": 0.02}, "lowest_empty_state_shares": {"O": 0.32, "Si": 0.01, "Hf": 0.04, "Tl": 0.55, "Ti": 0.09}, "threshold_shift_V": 0.013, "largest_force_left_eV_per_angstrom": 0.085, "dopants": {"Ti": {"effective_coordination_number": 3.78, "oxygen_bond_angstrom": 1.815, "share_of_its_oxygens_on_Si": 0.38, "share_of_its_oxygens_on_Hf": 0.38}, "Tl": {"effective_coordination_number": 4.78, "oxygen_bond_angstrom": 2.817, "share_of_its_oxygens_on_Si": 0.63, "share_of_its_oxygens_on_Hf": 0.44}}, "Si_O_Si_bridges": 44, "oxygens_on_one_Si": 9, "O_O_bonds": 0}, "structure_from_the_learned_potentials": {"cell_angstrom": [10.5, 10.5, 29.0], "elements": "O O Si Si Si O O O Si O O Si O O Si O Si O Si Si O O O O O Si O Si O O O O Si O Si Si O O Si O O O O Si O O O O O O Si O O Si O O O O O O Si O Si O Si Si O O O Si Si O O O O O O O Hf O O Hf O Hf O Hf Hf O Hf O Hf Hf O O Hf O O O Hf O O O O O O Hf O O Hf O O Hf O O Hf O Hf O Hf O Hf Hf Hf O Hf O Hf O O O Hf O O O O O O O O O Hf O O Hf Tl Ti O Tl O Ti O O Tl Tl O O O Tl Tl", "tags": "111000111001100110111010000111100000001000100111101011110011111010111000221111211121221112211211222122211221112111112111122122111212121122111112111111111111111", "positions_angstrom": [[2.292, 9.635, 13.231], [10.466, 1.21, 9.23], [1.865, 6.628, 10.881], [5.177, 0.056, 6.764], [10.236, 8.836, 7.15], [8.065, 0.122, 8.463], [3.673, 2.986, 11.931], [8.743, 10.392, 10.865], [9.376, 1.658, 18.952], [1.141, 4.42, 7.543], [4.697, 5.555, 5.583], [2.158, 3.432, 11.514], [2.794, 8.893, 16.074], [2.021, 5.082, 5.179], [1.091, 3.98, 5.977], [3.291, 0.453, 9.967], [1.178, 9.35, 12.11], [6.965, 6.523, 6.727], [9.428, 10.478, 9.382], [4.917, 5.03, 9.376], [1.203, 6.349, 9.408], [5.476, 10.496, 8.327], [8.167, 6.528, 9.217], [4.266, 1.364, 6.365], [8.49, 2.088, 6.734], [3.159, 6.142, 5.709], [2.283, 10.496, 5.393], [4.83, 0.122, 9.807], [2.014, 5.125, 11.549], [1.786, 2.57, 10.208], [1.172, 10.305, 10.811], [9.384, 10.019, 6.354], [2.674, 8.983, 5.907], [4.204, 9.258, 6.484], [2.622, 1.268, 6.377], [8.585, 3.684, 6.39], [8.774, 4.814, 7.571], [2.877, 6.382, 7.296], [1.721, 0.992, 9.596], [6.706, 0.15, 6.158], [2.934, 7.616, 5.025], [1.292, 8.655, 6.739], [7.585, 8.829, 12.832], [8.154, 0.487, 6.885], [1.854, 2.555, 5.799], [9.246, 7.899, 11.047], [3.303, 4.805, 9.236], [2.389, 1.169, 15.41], [5.395, 6.509, 9.841], [9.471, 7.399, 6.957], [5.203, 2.71, 11.405], [7.084, 4.106, 5.8], [5.224, 7.496, 12.386], [6.748, 7.4, 12.963], [5.225, 9.171, 10.445], [5.396, 8.285, 16.597], [10.009, 3.853, 5.544], [5.543, 4.683, 7.947], [10.187, 9.537, 12.864], [9.589, 5.206, 11.178], [8.61, 6.45, 10.787], [3.242, 7.419, 10.648], [8.888, 9.189, 11.936], [2.164, 1.002, 7.937], [4.803, 7.675, 10.816], [2.068, 5.464, 8.36], [1.076, 3.158, 12.696], [5.559, 1.343, 10.616], [5.53, 3.963, 10.418], [8.352, 6.4, 7.589], [6.032, 5.204, 6.473], [10.206, 9.215, 8.73], [9.387, 3.352, 22.33], [1.881, 10.213, 21.711], [2.444, 3.387, 18.16], [8.138, 7.24, 18.884], [2.631, 8.467, 20.182], [5.499, 6.319, 18.376], [3.323, 8.613, 22.16], [4.941, 3.55, 19.128], [7.63, 4.605, 20.194], [8.724, 9.341, 18.699], [9.965, 8.696, 23.975], [5.914, 3.761, 20.956], [1.912, 1.618, 23.636], [3.092, 1.576, 21.973], [6.247, 10.328, 16.163], [5.009, 5.756, 21.03], [7.195, 3.005, 14.319], [4.141, 3.395, 22.126], [8.698, 1.434, 22.126], [1.367, 10.144, 19.735], [5.273, 9.089, 19.286], [6.822, 4.769, 22.871], [5.947, 10.42, 21.03], [6.779, 6.983, 14.501], [9.778, 7.046, 22.089], [7.224, 7.76, 23.901], [5.949, 6.633, 22.95], [7.976, 0.881, 18.966], [9.892, 10.188, 21.835], [1.516, 3.568, 21.837], [1.992, 8.664, 23.79], [6.852, 2.018, 21.397], [10.34, 0.408, 18.418], [0.638, 6.939, 23.55], [1.735, 6.828, 21.851], [2.069, 1.713, 20.094], [6.287, 7.409, 19.898], [2.43, 5.086, 20.07], [1.904, 5.044, 23.859], [3.782, 1.754, 18.565], [0.203, 5.849, 18.096], [9.939, 1.955, 20.455], [8.801, 5.333, 18.632], [4.576, 1.26, 20.294], [8.731, 5.256, 22.091], [7.834, 5.426, 16.917], [0.983, 3.531, 19.804], [4.138, 5.326, 16.455], [1.195, 6.815, 19.678], [3.035, 5.189, 22.151], [0.523, 3.401, 23.531], [6.152, 4.36, 15.167], [8.394, 8.556, 22.496], [9.907, 1.436, 23.818], [3.822, 8.593, 17.843], [10.231, 5.147, 20.404], [7.97, 9.418, 16.914], [7.391, 10.35, 22.494], [3.812, 5.112, 18.385], [9.928, 5.227, 23.871], [7.583, 9.159, 20.363], [5.408, 8.404, 21.713], [7.445, 6.886, 21.532], [2.718, 6.908, 18.238], [3.953, 6.78, 23.211], [4.319, 0.037, 22.398], [9.77, 3.135, 18.325], [0.112, 8.537, 19.301], [6.058, 6.117, 16.24], [2.792, 10.377, 18.371], [5.075, 0.87, 17.346], [0.699, 10.286, 23.424], [10.423, 0.878, 15.234], [3.134, 10.186, 14.823], [1.152, 7.706, 11.841], [9.411, 7.468, 15.47], [0.257, 5.749, 13.988], [10.28, 4.534, 12.869], [6.168, 2.744, 12.675], [7.425, 6.337, 11.912], [3.664, 3.265, 14.776], [2.752, 6.837, 14.412], [7.292, 1.341, 15.331], [4.929, 10.336, 14.653], [8.987, 3.599, 13.736], [8.582, 3.02, 9.92], [0.704, 4.173, 16.201]]}, "structure_after_r2SCAN": {"cell_angstrom": [10.5, 10.5, 29.0], "elements": "O O Si Si Si O O O Si O O Si O O Si O Si O Si Si O O O O O Si O Si O O O O Si O Si Si O O Si O O O O Si O O O O O O Si O O Si O O O O O O Si O Si O Si Si O O O Si Si O O O O O O O Hf O O Hf O Hf O Hf Hf O Hf O Hf Hf O O Hf O O O Hf O O O O O O Hf O O Hf O O Hf O O Hf O Hf O Hf O Hf Hf Hf O Hf O Hf O O O Hf O O O O O O O O O Hf O O Hf Tl Ti O Tl O Ti O O Tl Tl O O O Tl Tl", "tags": "111000111001100110111010000111100000001000100111101011110011111010111000221111211121221112211211222122211221112111112111122122111212121122111112111111111111111", "positions_angstrom": [[2.312, 9.644, 13.138], [10.468, 1.227, 9.199], [1.842, 6.621, 10.874], [5.177, 0.056, 6.764], [10.236, 8.836, 7.15], [8.065, 0.122, 8.463], [3.658, 2.981, 11.936], [8.746, 10.447, 10.852], [9.377, 1.788, 18.869], [1.141, 4.42, 7.543], [4.697, 5.555, 5.583], [2.142, 3.42, 11.511], [2.791, 8.997, 15.993], [2.021, 5.082, 5.179], [1.091, 3.98, 5.977], [3.272, 0.42, 9.954], [1.16, 9.346, 12.065], [6.965, 6.523, 6.727], [9.438, 10.492, 9.368], [4.906, 5.021, 9.371], [1.197, 6.352, 9.394], [5.476, 10.496, 8.327], [8.146, 6.55, 9.204], [4.266, 1.364, 6.365], [8.49, 2.088, 6.734], [3.159, 6.142, 5.709], [2.283, 10.496, 5.393], [4.817, 0.112, 9.805], [1.998, 5.114, 11.526], [1.79, 2.562, 10.199], [1.137, 10.292, 10.762], [9.384, 10.019, 6.354], [2.674, 8.983, 5.907], [4.204, 9.258, 6.484], [2.622, 1.268, 6.377], [8.585, 3.684, 6.39], [8.774, 4.814, 7.571], [2.877, 6.382, 7.296], [1.711, 0.989, 9.583], [6.706, 0.15, 6.158], [2.934, 7.616, 5.025], [1.292, 8.655, 6.739], [7.558, 8.895, 12.788], [8.154, 0.487, 6.885], [1.854, 2.555, 5.799], [9.222, 7.953, 11.011], [3.295, 4.795, 9.228], [2.421, 1.25, 15.263], [5.374, 6.499, 9.841], [9.471, 7.399, 6.957], [5.184, 2.706, 11.404], [7.084, 4.106, 5.8], [5.21, 7.512, 12.375], [6.741, 7.462, 12.934], [5.212, 9.157, 10.42], [5.385, 8.365, 16.556], [10.009, 3.853, 5.544], [5.543, 4.683, 7.947], [10.184, 9.556, 12.834], [9.584, 5.257, 11.147], [8.602, 6.496, 10.768], [3.221, 7.409, 10.656], [8.875, 9.236, 11.913], [2.164, 1.002, 7.937], [4.782, 7.671, 10.806], [2.068, 5.464, 8.36], [1.054, 3.148, 12.68], [5.532, 1.333, 10.625], [5.513, 3.944, 10.403], [8.352, 6.4, 7.589], [6.032, 5.204, 6.473], [10.206, 9.215, 8.73], [9.389, 3.489, 22.244], [1.883, 10.35, 21.625], [2.464, 3.522, 18.057], [8.177, 7.365, 18.84], [2.632, 8.618, 20.093], [5.598, 6.337, 18.314], [3.326, 8.75, 22.074], [4.942, 3.653, 19.07], [7.639, 4.737, 20.113], [8.736, 9.464, 18.631], [9.968, 8.834, 23.888], [5.925, 3.895, 20.885], [1.914, 1.755, 23.55], [3.095, 1.714, 21.887], [6.243, 10.384, 16.1], [5.005, 5.894, 20.942], [7.191, 3.049, 14.298], [4.143, 3.532, 22.04], [8.701, 1.571, 22.039], [1.356, 10.296, 19.657], [5.283, 9.189, 19.194], [6.825, 4.906, 22.784], [5.95, 10.546, 20.952], [6.78, 7.06, 14.471], [9.78, 7.184, 22.003], [7.227, 7.897, 23.815], [5.951, 6.77, 22.863], [7.981, 1.004, 18.894], [9.894, 10.325, 21.749], [1.519, 3.706, 21.75], [1.995, 8.802, 23.704], [6.848, 2.149, 21.308], [10.347, 0.549, 18.326], [0.64, 7.076, 23.464], [1.737, 6.965, 21.765], [2.083, 1.866, 20.006], [6.3, 7.524, 19.811], [2.438, 5.221, 19.983], [1.906, 5.181, 23.773], [3.793, 1.878, 18.484], [0.243, 5.952, 18.031], [9.961, 2.079, 20.366], [8.826, 5.465, 18.561], [4.569, 1.359, 20.205], [8.734, 5.393, 22.005], [7.944, 5.611, 16.803], [0.99, 3.674, 19.718], [4.145, 5.462, 16.39], [1.214, 6.958, 19.595], [3.038, 5.326, 22.064], [0.526, 3.538, 23.444], [6.198, 4.393, 15.216], [8.396, 8.693, 22.41], [9.91, 1.573, 23.732], [3.799, 8.751, 17.771], [10.234, 5.276, 20.329], [7.975, 9.49, 16.857], [7.394, 10.487, 22.408], [3.836, 5.238, 18.323], [9.93, 5.364, 23.785], [7.577, 9.29, 20.282], [5.411, 8.541, 21.626], [7.443, 7.028, 21.451], [2.762, 7.042, 18.178], [3.956, 6.917, 23.125], [4.322, 0.174, 22.312], [9.758, 3.272, 18.248], [0.128, 8.672, 19.216], [6.084, 6.202, 16.202], [2.767, 10.521, 18.286], [5.06, 0.942, 17.261], [0.702, 10.423, 23.338], [10.462, 0.968, 15.102], [3.16, 10.254, 14.714], [1.111, 7.702, 11.812], [9.448, 7.459, 15.508], [0.259, 5.765, 13.932], [10.279, 4.557, 12.825], [6.156, 2.773, 12.665], [7.424, 6.393, 11.896], [3.684, 3.381, 14.744], [2.789, 6.916, 14.386], [7.311, 1.4, 15.308], [4.959, 10.366, 14.568], [8.967, 3.632, 13.68], [8.557, 3.022, 9.983], [0.707, 4.208, 16.144]]}, "run_times": ["melt and quench of 2 cells with the learned potential PET-MAD, 64 runs (159 atoms): 1,997 to 5,311 s each on 4 vCPUs (AMD EPYC, Intel Xeon).", "r²SCAN relaxation, 125 runs (159 atoms): 112 to 1,273 s each on 16 vCPUs (AMD EPYC, Intel Xeon).", "HSE06 single point, 4 runs (159 atoms): 459 to 720 s each on 16 vCPUs (AMD EPYC)."]}